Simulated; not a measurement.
{"formula": "Ra2SrPuO6", "space_group": "P2_1/c", "property": "refractive index and optical absorption", "method": {"name": "r²SCAN by independent particles, moved to HSE06's gap, without excitons, local fields, phonons or spin–orbit coupling", "program": "dft", "known_error": "We have no test on magnets, and in our tests on 54 other crystals with direct gaps over 1.2 eV, it missed the refractive index measured below the gap by 3% on average."}, "notes": ["Spin–orbit coupling, which is left out, splits a partly filled f shell, and may change the gap and this spectrum markedly.", "The onsets share the error of HSE06's gap. We have no test on such magnets, and in our tests on four magnetic dioxides of actinides HSE06 missed the measured gap by 0.3 eV on average.", "The remaining notes are on the crystal's structure and ground state.", "Nearly all the compounds of Ra from which the hull is built are copies of like elements' compounds, so a missing competing phase is likelier than usual.", "A partly filled 5f shell has several states in r²SCAN, and a calculation can end in one that is up to 0.1 eV per atom above the lowest, with another gap and another ranking of the magnetic orders.", "r²SCAN puts the filled 5f levels of plutonium too high and the empty ones too low, so the real gap may be much wider than r²SCAN's, as it was by 1.5 to 2 eV in our tests of three dioxides.", "With spin–orbit coupling a gap in r²SCAN is usually too narrow, so it needn't be nearer the real one than the gap without.", "r²SCAN can choose the wrong magnetic order, or give one to a crystal that really has none."], "caution": "Some of these results are doubtful; see the notes after them.", "values": {"refractive_index_at_long_wavelengths": 1.99, "electronic_permittivity": 3.95, "refractive_index_at_589_nm": 2.03, "refractive_index_at_589_nm_by_polarisation": {"perpendicular to the bc plane": 2.02, "along b": 2.04, "along c": 2.05}, "birefringence_at_long_wavelengths": 0.021, "birefringence_at_589_nm": 0.03, "abbe_number": 27, "onset_of_direct_absorption_at_1_per_μm_eV": 3.01, "onset_above_band_gap_eV": 0.17, "onset_of_direct_absorption_at_10_per_μm_eV": 4.31, "direct_absorption_at_589_nm_per_μm": 0, "efficiency_of_an_ideal_solar_cell_0.5_μm_thick_by_direct_absorption_percent": 1.9}, "structure": {"cell": {"a": 6.349, "b": 6.28, "c": 10.877, "beta": 125.11}, "sites": [["Ra", "4e", 0.2544, 0.0158, 0.7509], ["Sr", "2a", 0, 0, 0], ["Pu", "2d", 0.5, 0, 0.5], ["O", "4e", 0.205, 0.0119, 0.2724], ["O", "4e", 0.2855, 0.7079, 0.0331], ["O", "4e", 0.3309, 0.2489, 0.0373]], "relaxed_in": "r²SCAN", "starting_structure": "a guess, made by putting other elements into another crystal's structure, with its cell estimated from like compounds, by learned potentials and a fit to DFT's volumes"}, "ground_state": {"method": "r²SCAN", "program": "dft", "energy_above_hull_meV_per_atom": 0, "magnetic_order": "antiferromagnetic"}, "notes_on_the_results": {"notes": ["Every transition is moved up by 1.94 eV, which makes the least direct gap 2.85 eV, as in HSE06. That is also its band gap, to within 0.02 eV.", "The transition across r²SCAN's least direct gap is forbidden or nearly so: its Kane energy 2|p|²/m is under 0.01 eV. No transition at that point up to 3.0 eV higher has a mean Kane energy of 1 eV.", "Some polarisation reaches 1 per μm at 2.93 eV, but from 3.10 to 3.68 eV none does, and only at 4.27 eV do they all. The first polarisation lies at 6° from c and the last at 14° from a, 75° apart. In between, the strongest absorption falls back to 0.00 per μm, at 3.25 eV.", "Up to 10 eV, the mean ε₂, smoothed by 0.1 eV, has 5 peaks, of which the lowest in energy and the most prominent are 1.5 at 4.7 eV, 2.0 at 5.4 eV, 4.9 at 7.5 eV and 3.6 at 9.0 eV.", "Sunlight (AM1.5G) offers 2.9 mA/cm² above the band gap of 2.83 eV, of which a film 500 nm thick on a mirror, with no reflection at its front, absorbs 0.8. With only the radiative loss of a perfect absorber with that gap, a film's efficiency would be 1.9%. That is as uncertain as the absorption near the edge.", "The shift exceeds the gap that it corrects, so the strength of the absorption near the edge is uncertain. Where that absorption is strong, the index is uncertain too, even at long wavelengths. In a magnet one shift for all transitions is crude, and those within an ion's own shell, which colour many such crystals, are missing. With Pu, spin–orbit coupling could lower the edge by anything from almost nothing to about 1.2 eV, and no value from this spectrum is corrected for that. If p, d or f levels of Pu form a band edge, spin–orbit coupling mixes them, which can brighten a weak or forbidden transition, though not one that parity forbids, and can shrink the spread between polarisations. r²SCAN misplaces the f levels of Pu, so the transitions from or to them are unreliable.", "A weaker band lies below the main absorption, and the onset at 1 per μm may be either's.", "The remaining notes are on the crystal's structure and ground state.", "The ground state's moments on plutonium are the spins alone, without the orbital moments that spin–orbit coupling brings. The real moments on plutonium, and their order, may be quite different, or they may vanish.", "The ground state's band edges weren't searched for again with spin–orbit coupling, so its gap with that may be too wide."]}, "run_times": {"this_property": ["HSE06 single point with band energies, 2 runs (40 atoms, 9 k-points, bands at 2 k-points, spin-polarised): 28 min each on 32 vCPUs (Intel Xeon).", "PBEsol+U single point, 2 runs (40 atoms, 9 k-points, spin-polarised): 64 to 87 s each on 4 vCPUs (Intel Xeon).", "PBEsol+U search for the lowest filling of the orbitals (40 atoms, 9 k-points, spin-polarised, light settings): 3.7 min on 16 vCPUs (Intel Xeon).", "r²SCAN single point with independent-particle optics, 2 runs (40 atoms, 54 k-points, spin-polarised): 2.7 min (1 k-point for the optics, 162 empty bands) and 2.1 h (249 empty bands, k·p interpolation between the k-points) on 16 vCPUs (Intel Xeon).", "Together these used 65 vCPU-hours."]}}